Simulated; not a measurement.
{"series": "Wet etching by H₃PO₄, with 3 further water molecules: Si–SiH₃, with H or OH on the centre", "what_changes": "the number of OH groups on the centre", "about": "These values are gathered from the members' own records, and the series may have further members that aren't given here. A pair of members is compared in the methods that have both. The methods disagree on it if two put it in opposite orders, each by more than any stated margin, and it's otherwise too close to tell if one is within that margin. Signs are counted likewise. A percentage is null where the mean size is within the margin. Agreement between methods doesn't show that they're right.", "quantities": [{"quantity": "the free-energy barrier at 25 °C, in kJ/mol, as the largest rise from the separate reactants, their complex or an intermediate", "methods_and_checks": ["Each cluster is a free molecule, whose name gives the bond that breaks after a dash, or as atoms 1 and 2 of its SMILES, and one step's rate isn't a film's etch rate. The functionals' values are def2-TZVPD single points by PySCF 2.15.1, in SMD water unless another continuum is named, on B3LYP-D4's structures, which a learned potential proposed, and with B3LYP-D4's vibrations. Any CCSD(T) is Psi4 1.11's DLPNO, with MP2's correction to the basis limit and ωB97M-V's solvation. The separate reactants are the cluster alone, and the etchant with its waters, each at 1 mol/L but for water, which is pure. Every method's barrier is along the path whose top is the lowest found by ωB97M-V, though it may start from a minimum beside that path, and every method's highest free energy is on that same path, which needn't be the lowest by the other methods. These calculations missed their check against measurements. ωB97M-V's barriers are 13 kJ/mol (17%) off on average for molecules in water, and order 49 of 53 clearly different pairs rightly, but its differences are about as far off as the measured ones are large. Against films' etch rates it's 27 kJ/mol (30%) off for Si, Ge and their compounds, and 44 (54%) too low for metals' oxides. It orders only 24 of 35 clear pairs of films rightly, and wrongly makes nitride faster than silica in dilute HF, and Ge slower than Si in H₂O₂."], "members": [{"member": "SiH₃–SiH₃", "note": "Direct.", "ωB97M-V": 132.4, "PBE0-D3(BJ)": 129.9, "r²SCAN-D4": 126.6, "LC-ωPBE-D3(BJ)": 143.1, "CCSD(T)": 149.7, "ωB97M-V in C-PCM": 136.8}, {"member": "Si(OH)₃–SiH₃", "note": "Associative. Its record lists a doubt.", "ωB97M-V": 97.9, "PBE0-D3(BJ)": 94.5, "r²SCAN-D4": 91.7, "LC-ωPBE-D3(BJ)": 113.7, "ωB97M-V in C-PCM": 101.4}], "agreement": {"margin": 4.0, "all methods": {"on_each_member's_sign": {"agree": 2, "disagree": 0}, "on_each_pair's_order": {"agree": 1, "disagree": 0}}, "PBE0-D3(BJ) against ωB97M-V": {"on_each_member's_sign": {"agree": 2, "disagree": 0}, "on_each_pair's_order": {"agree": 1, "disagree": 0}, "mean_difference": -2.95, "mean_absolute_difference_as_percent_of_the_mean_size": 2.6, "mean_absolute_difference_in_changes_between_members_as_percent_of_their_mean_size": 2.6}, "r²SCAN-D4 against ωB97M-V": {"on_each_member's_sign": {"agree": 2, "disagree": 0}, "on_each_pair's_order": {"agree": 1, "disagree": 0}, "mean_difference": -6.0, "mean_absolute_difference_as_percent_of_the_mean_size": 5.2, "mean_absolute_difference_in_changes_between_members_as_percent_of_their_mean_size": 1.2}, "LC-ωPBE-D3(BJ) against ωB97M-V": {"on_each_member's_sign": {"agree": 2, "disagree": 0}, "on_each_pair's_order": {"agree": 1, "disagree": 0}, "mean_difference": 13.2, "mean_absolute_difference_as_percent_of_the_mean_size": 11.5, "mean_absolute_difference_in_changes_between_members_as_percent_of_their_mean_size": 14.8}, "ωB97M-V in C-PCM against ωB97M-V": {"on_each_member's_sign": {"agree": 2, "disagree": 0}, "on_each_pair's_order": {"agree": 1, "disagree": 0}, "mean_difference": 3.95, "mean_absolute_difference_as_percent_of_the_mean_size": 3.4, "mean_absolute_difference_in_changes_between_members_as_percent_of_their_mean_size": 2.6}}}, {"quantity": "the path's highest free energy above the separate reactants at 25 °C, in kJ/mol", "methods_and_checks": ["Each cluster is a free molecule, whose name gives the bond that breaks after a dash, or as atoms 1 and 2 of its SMILES, and one step's rate isn't a film's etch rate. The functionals' values are def2-TZVPD single points by PySCF 2.15.1, in SMD water unless another continuum is named, on B3LYP-D4's structures, which a learned potential proposed, and with B3LYP-D4's vibrations. Any CCSD(T) is Psi4 1.11's DLPNO, with MP2's correction to the basis limit and ωB97M-V's solvation. The separate reactants are the cluster alone, and the etchant with its waters, each at 1 mol/L but for water, which is pure. Every method's barrier is along the path whose top is the lowest found by ωB97M-V, though it may start from a minimum beside that path, and every method's highest free energy is on that same path, which needn't be the lowest by the other methods. These calculations missed their check against measurements. ωB97M-V's barriers are 13 kJ/mol (17%) off on average for molecules in water, and order 49 of 53 clearly different pairs rightly, but its differences are about as far off as the measured ones are large. Against films' etch rates it's 27 kJ/mol (30%) off for Si, Ge and their compounds, and 44 (54%) too low for metals' oxides. It orders only 24 of 35 clear pairs of films rightly, and wrongly makes nitride faster than silica in dilute HF, and Ge slower than Si in H₂O₂."], "members": [{"member": "SiH₃–SiH₃", "ωB97M-V": 132.4, "PBE0-D3(BJ)": 129.9, "r²SCAN-D4": 126.6, "LC-ωPBE-D3(BJ)": 143.1, "CCSD(T)": 149.7, "ωB97M-V in C-PCM": 136.8}, {"member": "Si(OH)₃–SiH₃", "ωB97M-V": 97.9, "PBE0-D3(BJ)": 94.5, "r²SCAN-D4": 91.7, "LC-ωPBE-D3(BJ)": 113.7, "ωB97M-V in C-PCM": 101.4}], "agreement": {"margin": 4.0, "all methods": {"on_each_member's_sign": {"agree": 2, "disagree": 0}, "on_each_pair's_order": {"agree": 1, "disagree": 0}}, "PBE0-D3(BJ) against ωB97M-V": {"on_each_member's_sign": {"agree": 2, "disagree": 0}, "on_each_pair's_order": {"agree": 1, "disagree": 0}, "mean_difference": -2.95, "mean_absolute_difference_as_percent_of_the_mean_size": 2.6, "mean_absolute_difference_in_changes_between_members_as_percent_of_their_mean_size": 2.6}, "r²SCAN-D4 against ωB97M-V": {"on_each_member's_sign": {"agree": 2, "disagree": 0}, "on_each_pair's_order": {"agree": 1, "disagree": 0}, "mean_difference": -6.0, "mean_absolute_difference_as_percent_of_the_mean_size": 5.2, "mean_absolute_difference_in_changes_between_members_as_percent_of_their_mean_size": 1.2}, "LC-ωPBE-D3(BJ) against ωB97M-V": {"on_each_member's_sign": {"agree": 2, "disagree": 0}, "on_each_pair's_order": {"agree": 1, "disagree": 0}, "mean_difference": 13.2, "mean_absolute_difference_as_percent_of_the_mean_size": 11.5, "mean_absolute_difference_in_changes_between_members_as_percent_of_their_mean_size": 14.8}, "ωB97M-V in C-PCM against ωB97M-V": {"on_each_member's_sign": {"agree": 2, "disagree": 0}, "on_each_pair's_order": {"agree": 1, "disagree": 0}, "mean_difference": 3.95, "mean_absolute_difference_as_percent_of_the_mean_size": 3.4, "mean_absolute_difference_in_changes_between_members_as_percent_of_their_mean_size": 2.6}}}, {"quantity": "the free energy of the whole reaction with the neutral reagent, between separate molecules with no explicit water at 25 °C, in kJ/mol", "methods_and_checks": ["Each cluster is a free molecule, whose name gives the bond that breaks after a dash, or as atoms 1 and 2 of its SMILES, and one step's rate isn't a film's etch rate. The functionals' values are def2-TZVPD single points by PySCF 2.15.1, in SMD water unless another continuum is named, on B3LYP-D4's structures, which a learned potential proposed, and with B3LYP-D4's vibrations. Any CCSD(T) is Psi4 1.11's DLPNO, with MP2's correction to the basis limit and ωB97M-V's solvation. The separate reactants are the cluster alone, and the etchant with its waters, each at 1 mol/L but for water, which is pure.", "Against eight measured equilibria, ωB97M-V's net reactions are 28 kJ/mol (109%) too favourable for the four in which HF replaces a borate's OH, and 6 (47%) off on average for the rest."], "members": [{"member": "SiH₃–SiH₃", "ωB97M-V": -81.4, "PBE0-D3(BJ)": -60.4, "r²SCAN-D4": -70.9, "LC-ωPBE-D3(BJ)": -69.9, "CCSD(T)": -78.6, "ωB97M-V in C-PCM": -84.3}, {"member": "Si(OH)₃–SiH₃", "ωB97M-V": -122.2, "PBE0-D3(BJ)": -102.9, "r²SCAN-D4": -116.1, "LC-ωPBE-D3(BJ)": -110.3, "CCSD(T)": -120.0, "ωB97M-V in C-PCM": -128.1}], "agreement": {"margin": 4.0, "all methods": {"on_each_member's_sign": {"agree": 2, "disagree": 0}, "on_each_pair's_order": {"agree": 1, "disagree": 0}}, "PBE0-D3(BJ) against ωB97M-V": {"on_each_member's_sign": {"agree": 2, "disagree": 0}, "on_each_pair's_order": {"agree": 1, "disagree": 0}, "mean_difference": 20.2, "mean_absolute_difference_as_percent_of_the_mean_size": 19.8, "mean_absolute_difference_in_changes_between_members_as_percent_of_their_mean_size": 4.2}, "r²SCAN-D4 against ωB97M-V": {"on_each_member's_sign": {"agree": 2, "disagree": 0}, "on_each_pair's_order": {"agree": 1, "disagree": 0}, "mean_difference": 8.3, "mean_absolute_difference_as_percent_of_the_mean_size": 8.2, "mean_absolute_difference_in_changes_between_members_as_percent_of_their_mean_size": 10.8}, "LC-ωPBE-D3(BJ) against ωB97M-V": {"on_each_member's_sign": {"agree": 2, "disagree": 0}, "on_each_pair's_order": {"agree": 1, "disagree": 0}, "mean_difference": 11.7, "mean_absolute_difference_as_percent_of_the_mean_size": 11.5, "mean_absolute_difference_in_changes_between_members_as_percent_of_their_mean_size": 1.0}, "CCSD(T) against ωB97M-V": {"on_each_member's_sign": {"agree": 2, "disagree": 0}, "on_each_pair's_order": {"agree": 1, "disagree": 0}, "mean_difference": 2.5, "mean_absolute_difference_as_percent_of_the_mean_size": 2.5, "mean_absolute_difference_in_changes_between_members_as_percent_of_their_mean_size": 1.5}, "ωB97M-V in C-PCM against ωB97M-V": {"on_each_member's_sign": {"agree": 2, "disagree": 0}, "on_each_pair's_order": {"agree": 1, "disagree": 0}, "mean_difference": -4.4, "mean_absolute_difference_as_percent_of_the_mean_size": 4.3, "mean_absolute_difference_in_changes_between_members_as_percent_of_their_mean_size": 7.4}}}]}